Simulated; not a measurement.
{"formula": "BaCu2O2", "space_group": "I4_1/amd", "property": "point defect", "of": {"defect": "La on Ba's site"}, "method": {"name": "r²SCAN supercell at one k-point, searched from several starting structures in PBEsol, relaxed in VASP, given its energies by single points in our DFT code, corrected for its size, and set against HSE06's band edges", "program": "VASP 6.6.1 for the supercells' structures, with our DFT code for their energies, our DFT code for the band edges and the permittivity, and pydefect 0.10.1 for the correction", "known_error": "Twenty donors' levels were 0.15 eV from measured ones on average, but the seven deeper than 0.1 eV were 0.4 off and the worst 1.4; formation energies were 0.5 eV off for Schottky and Frenkel pairs, nearly all in halides, and a like calculation of neutral oxygen vacancies was 0.8 eV off. All those tests but the oxygen vacancies' had VASP's energies for the supercells, and not our DFT code's. The cells weren't relaxed again in our DFT code, which would usually change the energies only slightly."}, "notes": ["Charges from +1 to −1 were calculated, in a supercell of 50 atoms whose images lie 10.0 Å apart. There, at one mean-value k-point, away from Γ, VASP relaxed eight defect structures with PBEsol, and then, with r²SCAN, the best at each charge that the defect held. A relaxation stops, often at its first step in the second functional, once it is predicted to gain under 4 meV more in the first or 8 meV in the second, and that gain is counted. One that runs out of steps may have up to 50 meV left. The size correction (after Kumagai and Oba) uses a static permittivity of 11.0 to 16.5 by axis.", "O₂ is taken as no richer than at 1000 K and 1 bar, and all else is at 0 K.", "The remaining notes are on the crystal's structure and ground state.", "r²SCAN puts Cu's and Ag's filled d levels too high, so such a compound's gap is typically 0.8 to 1.5 eV too narrow, and can close."], "values": {"host_band_gap_eV": 2.58, "stable_charges": [1, 0], "further_charges_may_be_stable": true, "transition_levels": [{"charges": "+1/0", "above_valence_band_eV": 2.56, "below_conduction_band_eV": 0.02, "kind": "shallow donor"}], "formation_energy_with_fermi_level_at_valence_band_top_eV": {"+1": 0.04, "0": 2.6, "-1": 5.83}, "formation_energy_with_fermi_level_in_mid_gap_eV": 1.33, "growth_for_these_energies": {"favours_the_defect": "most", "chemical_potentials_from_elements_at_0_K_eV": {"La": -7.17, "Ba": -4.39}, "in_equilibrium_with": ["elemental Cu", "solid Ba₂LaCu₃O₆ from the Materials Project"]}}, "structure": {"origin_choice": 2, "cell": {"a": 5.729, "c": 10.033}, "sites": [["Ba", "4a", 0, 0.75, 0.125], ["Cu", "8d", 0, 0, 0.5], ["O", "8e", 0, 0.25, 0.1372]], "relaxed_in": "r²SCAN", "starting_structure": "a measured one from the Crystallography Open Database"}, "ground_state": {"method": "r²SCAN", "program": "our DFT code", "energy_above_hull_meV_per_atom": 0, "magnetic_order": "none"}, "notes_on_the_results": {"notes": ["Aligned by the mean electrostatic potential, HSE06's valence-band top lies 0.84 eV below r²SCAN's, and its conduction-band bottom 0.18 eV above r²SCAN's, whose gap is 1.56 eV with the supercell's settings. Unless it is said below, a deep level stays put while those edges move, so its depth changes by that edge's shift.", "The formation energies and levels are from single points in our DFT code with r²SCAN, at the same k-point, on the structures that VASP relaxed: the perfect cell's and the defect's at charges of +1 and −1. The elements' energies are our DFT code's too, as the chemical potentials are. The structures, the spins, the orbitals that decide which states count and the band masses are VASP's. So are r²SCAN's own gap and band edges above.", "The level (+1/0) is shallow: no deeper state of its electron was found by a search that began in PBEsol, and a hydrogen-like model with a calculated band mass of 0.36 free-electron masses binds it by roughly 0.023 eV. No negative state was found to be stable in the gap (though the crossing (+1/−1) lies only 0.31 eV inside the conduction band).", "At a charge of +1, it has 6 O at 2.41 to 2.55 Å, where Ba had 6 O at 2.63 to 2.87 Å.", "At a charge of −1 it or the atoms near it can rearrange, but the best such structure that was found misses being stable by 0.65 eV where it comes nearest: it has 6 O at 2.22 to 2.72 Å, where Ba had 6 O at 2.63 to 2.87 Å, and one O atom has moved 0.7 Å towards the defect's site.", "Where La has a partly filled d or f shell, its levels are less sure, since r²SCAN misplaces such a shell. At a charge of −1 each of the search's usual starting structures that settled in PBEsol left the extra electrons in its conduction band, which lies too low, or just below it, in an orbital that reaches far from the defect. In the perfect supercell, the best of nine other k-points puts the lowest empty level 0.27 eV higher than the usual one does. So four distorted starting structures were relaxed again at that k-point, whose total energies can't be set against the usual one's. The lowest structure that kept those electrons localised was relaxed in r²SCAN at the usual k-point, and kept them there too. Their orbital's largest share, 20%, is on one Cu. In that structure two Cu have closed up from 3.21 to 2.35 Å apart, and have 20% and 13% of the orbital.", "A DX centre isn't ruled out, since the search tried only a few distorted starting structures at a charge of −1. Only the nearest neighbours are listed, so longer bonds may be left out. HSE06 often makes so wide a gap too narrow, by a few tenths of an eV or, in the widest, by over 2 eV, so levels may lie further from one edge or both than is given, and one just inside the true gap may be missed. The edges' error also passes into the formation energies of charged states, and of those with a shallow or localised carrier."]}, "run_times": {"this_property": ["Our DFT code, r²SCAN single point, 4 runs: from 9 s (10 atoms, 75 k-points) to 65 s (50 atoms, 1 k-point, charged cell) on 4 vCPUs (Intel Xeon), summing to 2.8 min.", "Our DFT code, HSE06 single point (10 atoms, 75 k-points): 19 s on 16 vCPUs (AMD EPYC).", "Our DFT code, r²SCAN single point with band energies (10 atoms, 5×5×5 k-mesh, bands at 4 k-points): 8 s on 4 vCPUs (AMD EPYC).", "Our DFT code, r²SCAN DFPT Γ-point phonons, permittivity and Born charges with their ground state (10 atoms, 5×5×5 k-mesh, 5×5×5 k-mesh for the density and further k-points of its own for the field's response): 31 s on 16 vCPUs (AMD EPYC).", "pydefect, finite-size charge corrections, 9 runs: 2 to 4 s each on 4 vCPUs (AMD EPYC), summing to 21 s.", "Its runs, timed or not, include those on the perfect crystal, and any on an element, but not those behind its hull of competing phases."]}}